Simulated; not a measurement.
{"reaction": "Zn(NMe2)2 + NH3 → Zn(NH2)(NMe2) + HNMe2", "what": "Exchange of NMe2 in bis(dimethylamido)zinc with NH3, in the gas", "ligands": {"NMe2": "dimethylamido", "NH2": "amido"}, "about": "Each species is calculated as one uncharged molecule in vacuum, in its lowest form found, whatever its form in a real solid, liquid or vapour. Molecules are chosen to fill series, and some have never been made.", "series": ["Exchange of NMe2 in M(NMe2)2 with NH3, in the gas", "Exchange of X in ZnX2 with NH3, in the gas", "Exchange of NMe2 in Zn(NMe2)2 with a co-reactant, in the gas"], "method": {"program": "The DFT code, in Gaussian basis sets, with all electrons and scalar relativity (X2C).", "structures": "Shapes, conformers and spins were searched with the learned potential OrbMol-v2. The lowest few of each spin were then relaxed in PBE0-D3(BJ), which also gave the harmonic vibrations. That used x2c-TZVPPall on C and H, and the energies' basis on other atoms.", "energies": "Single points on those structures, each with a search for lower electronic states, in x2c-TZVPPall (quadruple zeta from K on) with added diffuse functions, and with no counterpoise correction. Open shells are unrestricted, and so is a singlet where that lowers it. Each species has the spin that is lowest in ωB97M-V, which is the main method. ωB97M(2) is a double hybrid.", "CCSD(T)": "On restricted Hartree–Fock orbitals, in x2c-TZVPPall, plus MP2's change on going to x2c-QZVPPall with added diffuse functions. Hf to Hg instead have cc-pwCVTZ-PP and cc-pwCVQZ-PP, with core potentials. The valence is correlated, with any shells just under it, and the rest is frozen. It isn't extrapolated to a complete basis.", "thermal_terms": "An ideal gas at 1 bar, of rigid rotors with PBE0-D3(BJ)'s unscaled harmonic vibrations. The entropy of modes under about 100 cm⁻¹ is damped by Grimme's formula. Only one conformer counts, so entropies and free energies of floppy molecules are rough. All the methods share these terms, and the spin–orbit shift.", "charges_and_bond_orders": "Intrinsic charges and spin populations come from the DFT code's own form of intrinsic atomic orbitals, and bond orders are Wiberg–Mayer indices in similar orbitals.", "spin_orbit_coupling": "Only degenerate radicals' first-order lowering is counted, from their PBE0 orbitals, or for a free atom from the DFT code's built-in PBE atom."}, "check_against_measurements": "This reaction counts as unchecked, as the check had too few cases like it. On 30 measured exchange enthalpies (nearly all the mean, per ligand, of replacing all of a centre's halides, methyls or hydrides with HF or water), ωB97M-V is off by a mean of 5 kJ/mol (11%), and passes the marks that were set beforehand.", "check_of_the_search": "Of 139 random reactions that were searched again, with 2.5 times the effort and other random starts, 0 of 263 species and 2 of 32 saddles came out over 4 kJ/mol lower. The largest fall in a barrier was 41 kJ/mol (13%). The reaction enthalpies moved by a mean of 0.1 kJ/mol (0.04%). That leaves out 1 whose repeat hadn't ended.", "products_less_reactants": {"enthalpy_at_298_K_kJ_per_mol": {"ωB97M-V": -8.7, "PBE0-D3(BJ)": -7.4, "r²SCAN-D4": -6.1, "ωB97M(2)": -6.0, "CCSD(T)": -2.8}, "agreement": "The 5 values leave its sign open, as at least one is within 4 kJ/mol of zero. They span 6 kJ/mol, or 67% of ωB97M-V's.", "its_parts_kJ_per_mol": {"ωB97M-V electronic energy": -10.0, "spin–orbit shift": 0.0, "PBE0-D3(BJ) zero-point energy": 4.9, "heating to 298 K": -3.6}, "PBE0-D3(BJ)_entropy_at_298_K_J_per_mol_K": 31, "ωB97M-V_Gibbs_energy_at_1_bar_kJ_per_mol": {"298 K": -18, "500 K": -27, "700 K": -36}, "D3(BJ)_dispersion's_part_of_PBE0's_value_kJ_per_mol": 3.6}, "barrier": {"path": "One step, in the reactant's spin, in which one molecule of the co-reactant binds to the centre, and passes a hydrogen to the leaving ligand's donor atom. No other mechanism was searched, and one may be faster. Any complex of the two reactants isn't calculated here. Where a Lewis acid meets a base such as NH3 or H2O, the barrier from their complex can be higher by 100 kJ/mol or more.", "search": "It's the lowest found in 24 tries with the learned potential OrbMol-v2, refined in PBE0-D3(BJ). Only the potential's own saddle, which lies close by, was followed downhill to both sides.", "check_against_measurements": "This kind of step is unchecked, as the check had no such case. A check on 9 measured activation energies (of β-hydride elimination from alkyls of B, Al and Ga, and of the decay of SiH4, Si2H6 and GeH4) missed its marks, as only 5 gave a saddle in PBE0. With ωB97M-V added for such saddles, 9 of the same cases give one, and ωB97M-V is off by a mean of 10 kJ/mol (6.3%), and most on Si2H6, whose saddle lies under its products. Its changes between like molecules are 83% off, and too few are clear for a verdict.", "from_the_separate_reactants_to_the_saddle_without_tunnelling": {"enthalpy_at_298_K_kJ_per_mol": {"ωB97M-V": 3.8, "PBE0-D3(BJ)": -7.4, "r²SCAN-D4": -9.0, "ωB97M(2)": 4.2, "CCSD(T)": -2.1}, "agreement": "The 5 values disagree on its sign. They span 13 kJ/mol.", "its_parts_kJ_per_mol": {"ωB97M-V electronic energy": 11.6, "spin–orbit shift": 0.0, "PBE0-D3(BJ) zero-point energy": -2.6, "heating to 298 K": -5.2}, "PBE0-D3(BJ)_entropy_at_298_K_J_per_mol_K": -150, "ωB97M-V_Gibbs_energy_at_1_bar_kJ_per_mol": {"298 K": 48, "500 K": 78, "700 K": 107}, "D3(BJ)_dispersion's_part_of_PBE0's_value_kJ_per_mol": -10.2}, "saddle_in_PBE0-D3(BJ)": {"imaginary_wavenumber_cm⁻¹": 1276, "breaking": [{"bond": "N–H", "length_Å": 1.271, "order": 0.49}, {"bond": "Zn–N", "length_Å": 2.011, "order": 0.28}], "forming": [{"bond": "N–H", "length_Å": 1.344, "order": 0.4}, {"bond": "Zn–N", "length_Å": 2.027, "order": 0.27}], "moving_hydrogen's_intrinsic_charge_e": 0.28, "centre's_intrinsic_charge_e": 1.39, "atoms_Å": "Zn 0.000 0.000 0.000; C -0.718 -1.516 -2.475; N 0.366 -0.860 -1.780; C 1.621 -1.550 -1.978; H -1.639 -0.934 -2.382; H -0.922 -2.522 -2.082; H -0.500 -1.624 -3.547; H 1.854 -1.658 -3.047; H 1.620 -2.558 -1.542; H 2.440 -0.993 -1.516; C -0.514 -1.658 2.287; N -0.377 -0.337 1.742; C -0.572 0.681 2.734; H 0.214 -1.853 3.091; H -0.363 -2.420 1.519; H -1.514 -1.825 2.723; H -1.574 0.628 3.192; H 0.154 0.600 3.560; H -0.464 1.679 2.302; N 0.292 1.562 -1.259; H 0.414 0.477 -1.910; H -0.478 2.165 -1.515; H 1.116 2.141 -1.175"}}, "rates": {"method": "Transition-state theory for this one path, with no tunnelling or recrossing, for a free precursor molecule in 100 Pa of the co-reactant. It's capped where the step or its reverse would outrun the collisions of hard spheres 5 Å across. Where the two bind by over about 90 kJ/mol, most of the precursor can be held as their complex, and reacts more slowly than this. It's the forward rate alone, in the high-pressure limit, so a small molecule at a reactor's pressure can be far slower, and a surface far faster. The rates aren't checked against measurements, and an error of 10 kJ/mol changes one 8-fold at 300 °C. The methods share their entropies, whose error can be tenfold too, and isn't in the spread.", "200 °C": {"log10_of_the_rate_per_s": {"ωB97M-V": 1.8, "PBE0-D3(BJ)": 3.0, "r²SCAN-D4": 3.2, "ωB97M(2)": 1.7, "CCSD(T)": 2.4}, "spread_across_methods_in_powers_of_ten": 1.5, "in_ωB97M-V": {"set_by": "the saddle", "ΔH_kJ_per_mol": 5, "log10_of_the_prefactor_of_exp(−ΔH/RT)_per_s": 2.3}}, "300 °C": {"log10_of_the_rate_per_s": {"ωB97M-V": 2.0, "PBE0-D3(BJ)": 3.0, "r²SCAN-D4": 3.1, "ωB97M(2)": 1.9, "CCSD(T)": 2.5}, "spread_across_methods_in_powers_of_ten": 1.2, "in_ωB97M-V": {"set_by": "the saddle", "ΔH_kJ_per_mol": 5, "log10_of_the_prefactor_of_exp(−ΔH/RT)_per_s": 2.5}}, "400 °C": {"log10_of_the_rate_per_s": {"ωB97M-V": 2.1, "PBE0-D3(BJ)": 3.0, "r²SCAN-D4": 3.1, "ωB97M(2)": 2.1, "CCSD(T)": 2.6}, "spread_across_methods_in_powers_of_ten": 1.0, "in_ωB97M-V": {"set_by": "the saddle", "ΔH_kJ_per_mol": 6, "log10_of_the_prefactor_of_exp(−ΔH/RT)_per_s": 2.6}}}, "species": [{"species": "Zn(NMe2)2", "name": "bis(dimethylamido)zinc", "formula": "C4H12N2Zn", "spin": "singlet", "starts_relaxed": {"by the learned potential": 32, "by DFT, until clearly higher": 1}, "in_PBE0-D3(BJ)": {"bonds_to_the_centre": [{"ligand": "NMe2", "count": 2, "distances_Å": {"Zn–N": 1.789}, "bond_order": 0.53, "relaxed_force_constant_N_per_m": 369, "ligand's_intrinsic_charge_e": -0.67}], "angles_degrees": {"N–Zn–N": [180]}, "centre's_charge_e": {"intrinsic": 1.35, "Bader": 1.06}, "dipole_moment_D": 0.02, "highest_filled_level_eV": -5.71, "orbital_gap_eV": 5.3, "zero_point_energy_kJ_per_mol": 426.5, "entropy_at_298_K_J_per_mol_K": 416, "strongest_harmonic_infrared_bands_[cm⁻¹,km/mol]": [[1024, 211], [1242, 122], [2952, 576], [2974, 270], [3097, 111]], "atoms_Å": "Zn 0.000 0.000 0.000; C -0.659 -0.551 -2.719; N 0.353 -0.356 -1.717; C 1.683 -0.451 -2.254; H -1.662 -0.479 -2.292; H -0.576 -1.540 -3.196; H -0.591 0.198 -3.524; H 1.865 0.302 -3.037; H 1.869 -1.436 -2.711; H 2.437 -0.305 -1.479; C -0.507 -0.682 2.718; N -0.347 0.342 1.721; C -0.506 1.664 2.261; H 0.228 -0.580 3.531; H -0.382 -1.678 2.289; H -1.505 -0.648 3.184; H -1.504 1.808 2.706; H 0.229 1.873 3.054; H -0.380 2.427 1.491"}}, {"species": "NH3", "name": "ammonia", "formula": "H3N", "smiles": "N", "spin": "singlet"}, {"species": "Zn(NH2)(NMe2)", "name": "amido(dimethylamido)zinc", "formula": "C2H8N2Zn", "spin": "singlet", "starts_relaxed": {"by the learned potential": 32, "by DFT, until clearly higher": 1}, "in_PBE0-D3(BJ)": {"bonds_to_the_centre": [{"ligand": "NH2", "count": 1, "distances_Å": {"Zn–N": 1.797}, "bond_order": 0.58, "relaxed_force_constant_N_per_m": 308, "ligand's_intrinsic_charge_e": -0.66}, {"ligand": "NMe2", "count": 1, "distances_Å": {"Zn–N": 1.791}, "bond_order": 0.52, "relaxed_force_constant_N_per_m": 366, "ligand's_intrinsic_charge_e": -0.68}], "angles_degrees": {"N–Zn–N": [176]}, "centre's_charge_e": {"intrinsic": 1.34, "Bader": 1.06}, "dipole_moment_D": 0.84, "highest_filled_level_eV": -5.7, "orbital_gap_eV": 5.11, "zero_point_energy_kJ_per_mol": 279.0, "entropy_at_298_K_J_per_mol_K": 368, "strongest_harmonic_infrared_bands_[cm⁻¹,km/mol]": [[406, 125], [1023, 97], [1242, 64], [2953, 266], [2974, 137]], "atoms_Å": "Zn 0.000 0.000 0.000; N -1.496 -0.974 -0.207; H -1.422 -1.976 -0.117; H -2.326 -0.673 0.282; C 2.246 1.210 1.277; N 1.485 0.997 0.076; C 2.032 1.701 -1.052; H 3.289 0.876 1.165; H 2.282 2.275 1.558; H 1.819 0.665 2.122; H 1.445 1.524 -1.955; H 2.057 2.790 -0.885; H 3.066 1.388 -1.266"}}, {"species": "HNMe2", "name": "dimethylamine", "formula": "C2H7N", "smiles": "CNC", "spin": "singlet"}], "run_times": ["search over shapes, conformers and spins, with the learned potential OrbMol-v2, 4 runs (4 to 19 atoms): 11 to 106 s each on 4 vCPUs (AMD EPYC).", "PBE0-D3(BJ) relaxations and vibrations, in the DFT code (19 atoms): 145 s on 8 vCPUs (AMD EPYC).", "single points in four functionals, with PBE0's charges and bond orders, in the DFT code, 2 runs (19 to 23 atoms): 110 to 165 s each on 8 vCPUs (AMD EPYC).", "PBE0-D3(BJ) relaxations and vibrations, in the DFT code, 3 runs (4 to 13 atoms): 7 to 114 s each on 4 vCPUs (AMD EPYC).", "single points in four functionals, with PBE0's charges and bond orders, in the DFT code, 3 runs (4 to 13 atoms): 15 to 92 s each on 4 vCPUs (AMD EPYC).", "CCSD(T) in a triple-zeta basis, and MP2 in a quadruple-zeta one, in the DFT code, 2 runs (13 to 19 atoms): 73 to 446 s each on 16 vCPUs (AMD EPYC).", "CCSD(T) in a triple-zeta basis, and MP2 in a quadruple-zeta one, in the DFT code (4 atoms): 3 s on 4 vCPUs (AMD EPYC).", "CCSD(T) in a triple-zeta basis, and MP2 in a quadruple-zeta one, in the DFT code (10 atoms): 11 s on 8 vCPUs (AMD EPYC).", "search for the saddle point, with the learned potential OrbMol-v2 (23 atoms): 546 s on 4 vCPUs (AMD EPYC).", "PBE0-D3(BJ) saddle search and vibrations, in the DFT code (23 atoms): 155 s on 8 vCPUs (AMD EPYC).", "CCSD(T) in a triple-zeta basis, and MP2 in a quadruple-zeta one, in the DFT code (23 atoms): 523 s on 32 vCPUs (AMD EPYC)."]}